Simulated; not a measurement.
{"formula": "InHf4S8", "space_group": "R-3m", "property": "Bader charges", "method": {"name": "r²SCAN+rVV10, with Bader's analysis of the density", "program": "our DFT code", "known_error": "In our tests on over 100 crystals, our DFT code's and VASP's mean charges of an element differed by 0.01 e in the median, and by about 0.3 e at most, in perchlorates, where our DFT code's match a calculation with all the electrons."}, "notes": ["A Bader charge is not an oxidation state: in a salt it's usually smaller, and in an alloy it also counts how the atoms share the space.", "Our own script averages the atoms' charges, and gives any maximum of the density on a bond between two like atoms of a non-metal or metalloid to those atoms.", "Electrons between the atoms, as in an electride, count as an atom's unless the density has a maximum there.", "The values leave out spin–orbit coupling."], "values": {"mean_charges_e": {"In": 0.85, "Hf": 2.16, "S": -1.19}, "mean_basin_volumes_Å3": {"In": 28.6, "Hf": 12.2, "S": 29.1}}, "structure": {"cell": {"a": 7.199, "c": 22.08}, "sites": [["In", "3a", 0, 0, 0], ["Hf", "3b", 0, 0, 0.5], ["Hf", "9d", 0.5, 0, 0.5], ["S", "6c", 0, 0, 0.2328], ["S", "18h", 0.1665, 0.8335, 0.5672]], "relaxed_in": "r²SCAN+rVV10", "starting_structure": "a calculated one from the Alexandria database"}, "ground_state": {"method": "r²SCAN+rVV10", "program": "our DFT code", "energy_above_hull_meV_per_atom": 40, "magnetic_order": "none"}, "notes_on_the_results": {"notes": ["The basins leave out 6% of the cell, where the density is under 0.001 electrons per bohr³."]}, "run_times": {"this_property": ["Our DFT code, r²SCAN+rVV10 single point with Bader charges (13 atoms, 320 k-points): 16 s on 16 vCPUs (AMD EPYC)."]}}